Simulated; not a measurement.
{"formula": "BaPuBr6", "space_group": "R-3", "property": "Bader charges", "method": {"name": "r²SCAN+U (U = 1 eV on Pu), with Bader's analysis of the density", "program": "our DFT code", "known_error": "In our tests on over 100 crystals, our DFT code's and VASP's mean charges of an element differed by 0.01 e in the median, and by about 0.3 e at most, in perchlorates, where our DFT code's match a calculation with all the electrons."}, "notes": ["A Bader charge is not an oxidation state: in a salt it's usually smaller, and in an alloy it also counts how the atoms share the space.", "Our own script averages the atoms' charges, and gives any maximum of the density on a bond between two like atoms of a non-metal or metalloid to those atoms.", "The values leave out spin–orbit coupling.", "The remaining notes are on the crystal's structure and ground state.", "r²SCAN+U can choose the wrong magnetic order, or give one to a crystal that really has none."], "caution": "The crystal's structure or ground state is in some doubt; see the notes after the results.", "values": {"mean_charges_e": {"Ba": 1.62, "Pu": 2.13, "Br": -0.62}, "mean_basin_volumes_Å3": {"Ba": 29.7, "Pu": 19.3, "Br": 42.4}}, "structure": {"cell": {"a": 7.18, "c": 20.793}, "sites": [["Ba", "3a", 0, 0, 0], ["Pu", "3b", 0, 0, 0.5], ["Br", "18f", 0.0049, 0.3768, 0.088]], "relaxed_in": "r²SCAN+U (U = 1 eV on Pu)", "starting_structure": "a calculated one from the Alexandria database"}, "ground_state": {"method": "r²SCAN+U", "program": "our DFT code", "energy_above_hull_meV_per_atom": 35, "magnetic_order": "ferromagnetic", "kind_of_order_is_decided_in_this_method": false}, "notes_on_the_results": {"notes": ["The basins leave out 2% of the cell, where the density is under 0.001 electrons per bohr³.", "The remaining notes are on the crystal's structure and ground state.", "The ground state's moments on plutonium are the spins alone, without the orbital moments that spin–orbit coupling brings. The real moments on plutonium, and their order, may be quite different, or they may vanish.", "The magnetic order is undecided, since the lowest states are too close to rank with confidence. The spins lie 7.2 Å or more apart and hardly couple, so they would be paramagnetic at all but the lowest temperatures.", "The gap depends on the order: in r²SCAN+U and on the same k-points, another state, with opposed spins and no net moment, has a gap that is 0.08 eV wider."]}, "run_times": {"this_property": ["Our DFT code, r²SCAN+U single point with Bader charges (8 atoms, 200 k-points, spin-polarised): 14 s on 16 vCPUs (AMD EPYC)."]}}